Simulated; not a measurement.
{"material": "amorphous Y₀.₉Ti₀.₁O₀.₉₄N₀.₄ on monolayer WSe₂", "family": "amorphous insulators on monolayer channels", "design": {"channel": "WSe2", "host": "Y", "guest": "Ti", "share": 0.1, "nitrogen": 0.3}, "what": "one periodic stack of amorphous Y₀.₉Ti₀.₁O₀.₉₄N₀.₄ and monolayer WSe₂, with two interfaces", "formula": "Ti5W12Y45H8N21O50Se24", "method": "A stack is periodic, with one perfect trigonal prismatic sheet of 12 formula units between the two faces of a film of the insulator. The film was melted and quenched alone by the learned potential PET-MAD, with every mass set to 25 u, and four hydrogens on each face, which extra anions balance (two H₂O in an oxide). Restraints kept it within 21 Å, the anions apart, and each hydrogen on an anion near its face. That potential, with D3's dispersion, laid the sheet on the film and set the stack's height. Then r²SCAN+rVV10 relaxed its atoms for up to about eight steps at Γ, and r²SCAN at one other k-point lined up the sheet and the film's middle by the potentials at their atoms. The insulator's edges are medians over 6 cells of the glass alone, which PET-MAD quenched and r²SCAN relaxed. They are from PBE0 with 1/ε∞ of exact exchange, in one snapshot of PET-MAD's zero-point and 300 K vibrations. The sheet is cut from the 2H crystal, as r²SCAN+rVV10 relaxes that. Its edges are the free sheet's in HSE06, each moved as spin–orbit coupling moves r²SCAN's. The code is our DFT code, but for the crystal, the spin–orbit shifts and the glass's ε∞, which are VASP's.", "check_against_measurements": {"summary": "This method failed its check, against 20 barriers for holes by photoemission on MoS₂ and WS₂ of one or more layers. A change of insulator was 1.31 eV off (root mean square), where 0.5 was allowed and predicting no change gives 1.28. The values were 1.0 eV off, and the worst, one each of TiO₂ and ZnO, 2.5 eV. Three changes of channel on silica were 0.95 eV off, against 0.57. Six conduction edges by internal photoemission were from 0.4 eV too low to 1.4 eV too high. These figures are from before hydrogen was tethered to the anions in the melt. The channel's gap, which the barrier for electrons subtracts, is unchecked, as are the density, the permittivity and the bonds.", "properties": {}}, "caveats": ["The barriers rest on the dipoles of the film's faces, which the potential and the assumed amount of hydrogen set, and the standard errors leave that out. The potential feels no long-range field, and nothing keeps a film unpolarised. So a stack's barriers are for the film's middle, between faces whose own can differ by 2 eV. An insulator that is grown on a sheet may meet it quite differently, and its screening of the sheet's gap isn't included.", "A stack has a gap if r²SCAN gives it over 0.3 eV at its one k-point. The others are averaged in, and the mean is unsound if they are the majority.", "By our own rule, a cell is partly crystallised if its cations' strongest Bragg peak is over half a perfect crystal's. Glassy ones have 0.15 to 0.4 of it, and some lie between.", "The hybrid's gaps of these glasses can miss those of real films by about 2 eV either way. Silica's is 9.9 eV against a measured 8.9 (Afanas'ev and Stesmans, 2000).", "The quick quench leaves defects in some films, such as molecules of water, or silicon with under four anions."], "this_stack": {"electron_barrier_ev": 2.194, "hole_barrier_ev": 0.074, "r2scan_gap_at_one_k_point_ev": 0.957}, "mean_of_all_stacks": {"electron_barrier_ev": 2.295, "hole_barrier_ev": -0.026, "percent_with_a_gap": 100.0}, "partly_crystallised": false, "strongest_bragg_peak_of_the_cations": 0.346, "closest_pair_across_without_hydrogen": {"atoms": "Se–O", "angstrom": 2.93}, "hydrogens_on_no_anion": 0, "oxygens_with_two_or_more_hydrogens": 0, "quench_ps": 14.1, "structure_from_learned_potential": {"lattice_angstrom": [[11.424, 0.0, 0.0], [-5.712, 9.894, 0.0], [0.0, 0.0, 25.019]], "sites_fractional": [["W", 0.129, 0.6454, 0.0613], ["Se", 0.7937, 0.31, 0.9962], ["Se", 0.7946, 0.3116, 0.1296], ["W", 0.2975, 0.9785, 0.0622], ["Se", 0.957, 0.6422, 0.9967], ["Se", 0.9589, 0.6434, 0.1257], ["W", 0.1283, 0.1442, 0.0628], ["Se", 0.7952, 0.8142, 0.9955], ["Se", 0.7946, 0.8115, 0.1297], ["W", 0.2953, 0.4783, 0.0616], ["Se", 0.9609, 0.1438, 0.9963], ["Se", 0.9621, 0.145, 0.1289], ["W", 0.4617, 0.8117, 0.0619], ["Se", 0.1275, 0.4777, 0.9953], ["Se", 0.1296, 0.4803, 0.1283], ["W", 0.4614, 0.3114, 0.0624], ["Se", 0.1293, 0.9767, 0.9966], ["Se", 0.1296, 0.9762, 0.1279], ["W", 0.6297, 0.6467, 0.0619], ["Se", 0.2936, 0.3095, 0.9965], ["Se", 0.2951, 0.3121, 0.1288], ["W", 0.7942, 0.9778, 0.0633], ["Se", 0.4628, 0.6453, 0.9952], ["Se", 0.4619, 0.6445, 0.1276], ["W", 0.6278, 0.1452, 0.063], ["Se", 0.2962, 0.8121, 0.9952], ["Se", 0.2948, 0.8107, 0.1285], ["W", 0.7907, 0.4748, 0.0624], ["Se", 0.463, 0.1462, 0.9957], ["Se", 0.4612, 0.1453, 0.1292], ["W", 0.9592, 0.812, 0.062], ["Se", 0.6269, 0.4781, 0.9954], ["Se", 0.627, 0.4791, 0.1285], ["W", 0.9611, 0.3116, 0.0626], ["Se", 0.6292, 0.9795, 0.9963], ["Se", 0.626, 0.9769, 0.1294], ["O", 0.0265, 0.9619, 0.5394], ["O", 0.1944, 0.8505, 0.5934], ["O", 0.4093, 0.792, 0.7419], ["Y", 0.1479, 0.5694, 0.8694], ["Y", 0.2025, 0.9033, 0.8545], ["Y", 0.6514, 0.4672, 0.7542], ["Y", 0.5257, 0.954, 0.2677], ["O", 0.862, 0.2838, 0.3992], ["Y", 0.9553, 0.7685, 0.4919], ["Y", 0.5064, 0.2333, 0.8382], ["O", 0.7862, 0.0484, 0.5966], ["O", 0.8487, 0.6141, 0.5595], ["Y", 0.9908, 0.5891, 0.6143], ["Y", 0.4417, 0.1923, 0.3103], ["O", 0.9279, 0.7468, 0.6551], ["Y", 0.1875, 0.2465, 0.5219], ["O", 0.3848, 0.7327, 0.6321], ["N", 0.9419, 0.2428, 0.6981], ["N", 0.4567, 0.0168, 0.8666], ["O", 0.3936, 0.7516, 0.4367], ["Ti", 0.0915, 0.2126, 0.689], ["N", 0.6388, 0.7557, 0.5371], ["Y", 0.8764, 0.272, 0.7851], ["Y", 0.9334, 0.268, 0.6055], ["O", 0.1958, 0.953, 0.6974], ["O", 0.2854, 0.4539, 0.3522], ["O", 0.5419, 0.8984, 0.3512], ["Y", 0.679, 0.3279, 0.404], ["O", 0.3373, 0.0453, 0.7887], ["N", 0.7983, 0.5532, 0.4525], ["Y", 0.4216, 0.3208, 0.6181], ["Y", 0.4089, 0.674, 0.3468], ["O", 0.9797, 0.2072, 0.5207], ["Y", 0.6025, 0.7942, 0.4497], ["N", 0.7166, 0.2941, 0.503], ["N", 0.8543, 0.86, 0.4405], ["Y", 0.1565, 0.8822, 0.2889], ["O", 0.8304, 0.3756, 0.6295], ["Y", 0.0809, 0.9538, 0.6242], ["Y", 0.2581, 0.508, 0.6145], ["Ti", 0.6023, 0.0979, 0.5006], ["Y", 0.96, 0.1487, 0.261], ["O", 0.0984, 0.0431, 0.8767], ["O", 0.7512, 0.0963, 0.2659], ["Ti", 0.7304, 0.4647, 0.5159], ["Y", 0.3914, 0.4185, 0.4143], ["Y", 0.2965, 0.3894, 0.7895], ["O", 0.4996, 0.332, 0.3801], ["O", 0.46, 0.0712, 0.4587], ["O", 0.3839, 0.3417, 0.8679], ["O", 0.8651, 0.578, 0.7683], ["O", 0.984, 0.7955, 0.3514], ["Ti", 0.5031, 0.5659, 0.5419], ["O", 0.1778, 0.2234, 0.4334], ["Y", 0.2255, 0.6311, 0.4904], ["Y", 0.0288, 0.6303, 0.3828], ["N", 0.2159, 0.724, 0.334], ["Y", 0.4907, 0.6711, 0.7053], ["N", 0.9567, 0.1098, 0.3458], ["N", 0.1826, 0.1887, 0.7468], ["O", 0.0906, 0.4991, 0.4313], ["O", 0.8193, 0.4881, 0.3452], ["O", 0.0548, 0.6871, 0.2406], ["Y", 0.7872, 0.0112, 0.6963], ["Y", 0.072, 0.3323, 0.3676], ["Y", 0.3492, 0.9064, 0.3967], ["O", 0.3417, 0.5698, 0.8524], ["Y", 0.9291, 0.3424, 0.4817], ["O", 0.1593, 0.7173, 0.8029], ["Y", 0.5811, 0.8723, 0.5956], ["N", 0.4076, 0.7137, 0.2558], ["N", 0.561, 0.6335, 0.3919], ["O", 0.4246, 0.165, 0.6701], ["Y", 0.8505, 0.9883, 0.5173], ["Y", 0.3377, 0.8862, 0.6623], ["O", 0.9795, 0.0269, 0.6765], ["Y", 0.8782, 0.6292, 0.853], ["Y", 0.2948, 0.9784, 0.5244], ["O", 0.2874, 0.4877, 0.709], ["O", 0.3683, 0.0032, 0.2607], ["O", 0.5366, 0.5782, 0.7741], ["O", 0.4398, 0.304, 0.7666], ["O", 0.0005, 0.8428, 0.8094], ["Ti", 0.309, 0.133, 0.7343], ["Y", 0.6482, 0.2341, 0.6776], ["N", 0.7725, 0.0317, 0.7889], ["N", 0.1754, 0.2779, 0.6202], ["N", 0.6144, 0.1742, 0.3372], ["Y", 0.5495, 0.5858, 0.8621], ["O", 0.4886, 0.9895, 0.5579], ["N", 0.6977, 0.0286, 0.4671], ["O", 0.1283, 0.6694, 0.6835], ["Y", 0.2022, 0.6038, 0.747], ["Y", 0.7878, 0.3252, 0.2848], ["Y", 0.7193, 0.648, 0.6233], ["Y", 0.1719, 0.5874, 0.2598], ["N", 0.3322, 0.4864, 0.5101], ["Y", 0.5478, 0.9926, 0.785], ["Y", 0.7662, 0.664, 0.38], ["O", 0.9114, 0.4259, 0.8652], ["O", 0.6786, 0.799, 0.6635], ["O", 0.6549, 0.465, 0.8475], ["Y", 0.7449, 0.0746, 0.3695], ["N", 0.0165, 0.3677, 0.2823], ["N", 0.0784, 0.4915, 0.561], ["O", 0.6067, 0.3265, 0.2482], ["N", 0.16, 0.7991, 0.4621], ["O", 0.5644, 0.4374, 0.5403], ["O", 0.7597, 0.7475, 0.867], ["O", 0.0947, 0.0424, 0.2535], ["O", 0.3106, 0.1635, 0.5557], ["O", 0.5828, 0.0141, 0.6785], ["Y", 0.0282, 0.7624, 0.7347], ["O", 0.1002, 0.4221, 0.8001], ["O", 0.6315, 0.4493, 0.6656], ["Y", 0.8947, 0.9442, 0.8353], ["O", 0.2547, 0.025, 0.3575], ["O", 0.082, 0.7146, 0.8983], ["Y", 0.0513, 0.0117, 0.3899], ["N", 0.6601, 0.2394, 0.7677], ["N", 0.473, 0.546, 0.6145], ["H", 0.9951, 0.6691, 0.2106], ["H", 0.4564, 0.6806, 0.2312], ["H", 0.6023, 0.3772, 0.2183], ["H", 0.1323, 0.0541, 0.218], ["H", 0.3299, 0.3231, 0.8997], ["H", 0.8607, 0.3839, 0.8973], ["H", 0.1289, 0.1074, 0.9054], ["H", 0.4975, 0.0017, 0.9006]]}, "structure_after_r2scan": {"lattice_angstrom": [[11.424, 0.0, 0.0], [-5.712, 9.894, 0.0], [0.0, 0.0, 25.019]], "sites_fractional": [["W", 0.0842, 0.5771, 0.0606], ["Se", 0.7499, 0.2419, 0.9938], ["Se", 0.751, 0.2434, 0.1281], ["W", 0.2507, 0.9094, 0.0616], ["Se", 0.9167, 0.5769, 0.994], ["Se", 0.9158, 0.5741, 0.1273], ["W", 0.0837, 0.0752, 0.0616], ["Se", 0.7511, 0.744, 0.9952], ["Se", 0.7509, 0.743, 0.1287], ["W", 0.2518, 0.4112, 0.0609], ["Se", 0.9171, 0.0753, 0.9946], ["Se", 0.9182, 0.078, 0.1283], ["W", 0.4188, 0.7431, 0.0619], ["Se", 0.0851, 0.4107, 0.9937], ["Se", 0.0848, 0.4107, 0.1276], ["W", 0.4172, 0.2421, 0.0613], ["Se", 0.084, 0.9086, 0.9946], ["Se", 0.0842, 0.9088, 0.1285], ["W", 0.5845, 0.5769, 0.0614], ["Se", 0.2502, 0.2424, 0.9952], ["Se", 0.2512, 0.2439, 0.1279], ["W", 0.7506, 0.9102, 0.062], ["Se", 0.4193, 0.5778, 0.9943], ["Se", 0.4177, 0.5759, 0.1285], ["W", 0.5834, 0.0763, 0.0614], ["Se", 0.2532, 0.7438, 0.9946], ["Se", 0.2516, 0.7423, 0.1281], ["W", 0.7504, 0.4086, 0.0607], ["Se", 0.4164, 0.0759, 0.9946], ["Se", 0.4173, 0.0765, 0.1287], ["W", 0.9177, 0.7428, 0.0615], ["Se", 0.5836, 0.4092, 0.9942], ["Se", 0.584, 0.4098, 0.127], ["W", 0.9173, 0.2437, 0.0608], ["Se", 0.5845, 0.9096, 0.9947], ["Se", 0.5837, 0.9104, 0.129], ["O", 0.0371, 0.981, 0.5391], ["O", 0.2058, 0.8698, 0.5936], ["O", 0.4175, 0.8102, 0.7427], ["Y", 0.1603, 0.5874, 0.8699], ["Y", 0.216, 0.9212, 0.8544], ["Y", 0.6642, 0.4867, 0.7537], ["Y", 0.5406, 0.9744, 0.2701], ["O", 0.8731, 0.3012, 0.3991], ["Y", 0.9665, 0.788, 0.4926], ["Y", 0.5213, 0.2549, 0.8374], ["O", 0.7968, 0.0677, 0.5979], ["O", 0.8593, 0.6309, 0.5596], ["Y", 0.0052, 0.6123, 0.6138], ["Y", 0.4547, 0.2078, 0.3115], ["O", 0.9426, 0.7731, 0.653], ["Y", 0.1975, 0.2621, 0.5217], ["O", 0.3954, 0.7506, 0.6327], ["N", 0.9528, 0.2609, 0.6983], ["N", 0.4713, 0.0392, 0.8679], ["O", 0.4033, 0.7673, 0.4354], ["Ti", 0.1018, 0.2302, 0.6895], ["N", 0.6513, 0.7738, 0.5373], ["Y", 0.8888, 0.2898, 0.7848], ["Y", 0.9448, 0.2883, 0.6058], ["O", 0.2104, 0.9759, 0.6977], ["O", 0.2975, 0.471, 0.3531], ["O", 0.556, 0.9143, 0.3521], ["Y", 0.6918, 0.3449, 0.4042], ["O", 0.3517, 0.0659, 0.7898], ["N", 0.8129, 0.5715, 0.4524], ["Y", 0.4352, 0.3387, 0.618], ["Y", 0.4202, 0.69, 0.3474], ["O", 0.9914, 0.2259, 0.5215], ["Y", 0.6128, 0.8104, 0.4497], ["N", 0.7284, 0.3114, 0.5037], ["N", 0.8658, 0.8779, 0.4399], ["Y", 0.1672, 0.9005, 0.2882], ["O", 0.8441, 0.3973, 0.63], ["Y", 0.1023, 0.9853, 0.6228], ["Y", 0.2708, 0.5255, 0.6141], ["Ti", 0.613, 0.1148, 0.5011], ["Y", 0.9724, 0.1668, 0.2613], ["O", 0.1123, 0.0547, 0.8812], ["O", 0.7631, 0.115, 0.2619], ["Ti", 0.7417, 0.4828, 0.5159], ["Y", 0.4044, 0.4352, 0.4146], ["Y", 0.3095, 0.4108, 0.7892], ["O", 0.5121, 0.3484, 0.3804], ["O", 0.4701, 0.0868, 0.4592], ["O", 0.3982, 0.3639, 0.8691], ["O", 0.8779, 0.6024, 0.7671], ["O", 0.9941, 0.8142, 0.3489], ["Ti", 0.5144, 0.5839, 0.5423], ["O", 0.1885, 0.2411, 0.4333], ["Y", 0.2372, 0.6477, 0.4903], ["Y", 0.039, 0.6489, 0.3839], ["N", 0.2237, 0.7421, 0.3328], ["Y", 0.5003, 0.6908, 0.7049], ["N", 0.9671, 0.127, 0.3451], ["N", 0.195, 0.2086, 0.7477], ["O", 0.1016, 0.517, 0.4312], ["O", 0.832, 0.5053, 0.3449], ["O", 0.0762, 0.7164, 0.2302], ["Y", 0.7997, 0.0296, 0.6965], ["Y", 0.0847, 0.3504, 0.3681], ["Y", 0.3611, 0.9245, 0.3968], ["O", 0.3545, 0.5887, 0.8566], ["Y", 0.9417, 0.3617, 0.4824], ["O", 0.1685, 0.7325, 0.807], ["Y", 0.5932, 0.8903, 0.5962], ["N", 0.4191, 0.7325, 0.2547], ["N", 0.572, 0.6499, 0.3921], ["O", 0.4385, 0.1867, 0.6713], ["Y", 0.8612, 0.0066, 0.5175], ["Y", 0.3492, 0.9049, 0.6626], ["O", 0.9924, 0.0446, 0.6777], ["Y", 0.8938, 0.6506, 0.8516], ["Y", 0.3062, 0.9948, 0.5242], ["O", 0.2976, 0.5091, 0.7098], ["O", 0.3806, 0.0204, 0.2609], ["O", 0.5477, 0.5978, 0.774], ["O", 0.4521, 0.325, 0.7675], ["O", 0.0155, 0.8632, 0.8095], ["Ti", 0.3221, 0.1532, 0.7352], ["Y", 0.6618, 0.255, 0.6777], ["N", 0.7855, 0.0523, 0.7894], ["N", 0.1855, 0.2928, 0.6206], ["N", 0.624, 0.185, 0.3383], ["Y", 0.5646, 0.6088, 0.8605], ["O", 0.5009, 0.0074, 0.5588], ["N", 0.7079, 0.0454, 0.4675], ["O", 0.1388, 0.694, 0.6846], ["Y", 0.2111, 0.6247, 0.7472], ["Y", 0.8003, 0.3375, 0.287], ["Y", 0.733, 0.6688, 0.6232], ["Y", 0.1824, 0.61, 0.2607], ["N", 0.3433, 0.5061, 0.5109], ["Y", 0.5605, 0.014, 0.7836], ["Y", 0.7777, 0.6828, 0.3808], ["O", 0.9236, 0.4457, 0.8648], ["O", 0.6893, 0.8181, 0.6637], ["O", 0.6698, 0.4881, 0.8478], ["Y", 0.7576, 0.0898, 0.373], ["N", 0.0299, 0.388, 0.2817], ["N", 0.0905, 0.5114, 0.5609], ["O", 0.623, 0.3409, 0.2489], ["N", 0.1703, 0.8174, 0.4611], ["O", 0.5736, 0.4536, 0.5389], ["O", 0.7764, 0.7715, 0.8675], ["O", 0.1057, 0.0593, 0.2501], ["O", 0.3163, 0.1754, 0.5582], ["O", 0.5941, 0.0335, 0.6819], ["Y", 0.0365, 0.7875, 0.7319], ["O", 0.1146, 0.443, 0.8011], ["O", 0.6451, 0.4693, 0.6658], ["Y", 0.912, 0.9664, 0.8357], ["O", 0.2666, 0.0425, 0.3567], ["O", 0.09, 0.7333, 0.9027], ["Y", 0.0623, 0.0278, 0.3892], ["N", 0.6743, 0.262, 0.7682], ["N", 0.4851, 0.5635, 0.6153], ["H", 0.9812, 0.6754, 0.2228], ["H", 0.4683, 0.6958, 0.2321], ["H", 0.6171, 0.3965, 0.2215], ["H", 0.1604, 0.0879, 0.2182], ["H", 0.3412, 0.3508, 0.8995], ["H", 0.8626, 0.4023, 0.8942], ["H", 0.1585, 0.1345, 0.9029], ["H", 0.5173, 0.0243, 0.9003]]}, "definitions": "The barrier for holes is the channel's valence edge less the insulator's, and that for electrons is the insulator's conduction edge less the channel's. By our own rule, the glass's valence edge passes over one filled level for every 20 anions, which in oxides usually puts it 0.2 to 0.7 eV under the highest, and with nitrogen can put it further. Its conduction edge passes over up to as many empty levels that are spread over fewer than ten atoms.", "run_times": ["r²SCAN and HSE06 on the channel in our DFT code, 2 runs (3 to 12 atoms): 24 to 45 s each on 16 vCPUs (AMD EPYC, Intel Xeon).", "melt, quench and vibrations of the glass with PET-MAD, 6 runs (101 atoms): 1,977 to 2,449 s each on 4 vCPUs (AMD EPYC).", "r²SCAN relaxation of the glass in our DFT code, 6 runs (101 atoms): 224 to 475 s each on 16 vCPUs (AMD EPYC, Intel Xeon).", "levels of the glass in our DFT code, once with HSE06 and twice with dielectric-dependent PBE0, 6 runs (101 atoms): 258 to 420 s each on 16 vCPUs (AMD EPYC).", "melt and quench of the film with PET-MAD, 16 runs (129 atoms): 1,129 to 3,115 s each on 4 vCPUs (AMD EPYC, Intel Xeon).", "relaxation of the sheet on the film with PET-MAD and D3, 16 runs (165 atoms): 224 to 1,116 s each on 4 vCPUs (AMD EPYC, Intel Xeon).", "r²SCAN+rVV10 relaxation of the stack in our DFT code, 16 runs (165 atoms): 97 to 572 s each on 16 vCPUs (AMD EPYC, Intel Xeon)."]}